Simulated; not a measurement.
{"formula": "MgScHfS4", "space_group": "Imma", "property": "Bader charges", "method": {"name": "r²SCAN, with Bader's analysis of the density", "program": "our DFT code", "known_error": "In our tests on over 100 crystals, our DFT code's and VASP's mean charges of an element differed by 0.01 e in the median, and by about 0.3 e at most, in perchlorates, where our DFT code's match a calculation with all the electrons."}, "notes": ["A Bader charge is not an oxidation state: in a salt it's usually smaller, and in an alloy it also counts how the atoms share the space.", "Our own script averages the atoms' charges, and gives any maximum of the density on a bond between two like atoms of a non-metal or metalloid to those atoms.", "Electrons between the atoms, as in an electride, count as an atom's unless the density has a maximum there.", "The values leave out spin–orbit coupling."], "values": {"mean_charges_e": {"Mg": 1.67, "Sc": 1.83, "Hf": 2.11, "S": -1.4}, "mean_basin_volumes_Å3": {"Mg": 6.5, "Sc": 10.3, "Hf": 13.0, "S": 29.9}}, "structure": {"cell": {"a": 7.393, "b": 7.594, "c": 10.656}, "sites": [["Mg", "4e", 0, 0.25, 0.6251], ["Sc", "4a", 0, 0, 0], ["Hf", "4c", 0.25, 0.25, 0.25], ["S", "8h", 0, 0.0136, 0.2442], ["S", "8i", 0.2376, 0.25, 0.0099]], "relaxed_in": "r²SCAN", "starting_structure": "a calculated one from the Alexandria database"}, "ground_state": {"method": "r²SCAN", "program": "our DFT code", "energy_above_hull_meV_per_atom": 39, "magnetic_order": "none"}, "run_times": {"this_property": ["Our DFT code, r²SCAN single point with Bader charges (14 atoms, 300 k-points): 17 s on 16 vCPUs (AMD EPYC)."]}}